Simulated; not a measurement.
{"molecule": "InBr2", "what": "The cross section and rate for the ionisation of indium dibromide by electrons, with its polarisability, in the gas", "formula": "Br2In", "about": "Each species is calculated as one molecule in vacuum, in its lowest form found. Molecules are chosen to fill series, and some have never been made.", "series": ["The ions of MBr2, in the gas", "The ions of InBrX, in the gas", "The ions of InX2, in the gas", "The ions of InH₂₋ₙBrₙ, in the gas", "The ions of InMe₂₋ₙBrₙ, in the gas", "The ions of InF₂₋ₙBrₙ, in the gas", "The ions of InCl₂₋ₙBrₙ, in the gas", "The ions of InBrₙ, in the gas", "The ions of InBr₂₋ₙIₙ, in the gas"], "method": {"structure": "The lowest form found of the neutral, a doublet, from starts that the learned potential OrbMol-v2 proposed. It was relaxed in ωB97X-D3(BJ), in PySCF.", "cross_section": "The binary-encounter-Bethe (BEB) model of Kim and Rudd (Phys. Rev. A 50, 3954), a formula with no fitted constant, on the binding and kinetic energies of Hartree–Fock orbitals from PySCF 2.15.1. Those are in def2-TZVP. The level with the largest share (96%) of the orbital that ωB97X-D3(BJ)'s ion lacks is moved to ωB97M-V's vertical ionisation energy, as is any that lies above that, and the others keep Hartree–Fock's energies, which are often too deep. The rates depend strongly on those levels, so they're rougher than the peak. It's the total over all the ions that a collision gives, but leaves out excitation followed by autoionisation. Orbitals of like energies are listed together. Atoms beyond Ne have that basis uncontracted, and SBKJC core potentials, after Huo and Kim (Chem. Phys. Lett. 319, 576). Ionisation from those cores is left out.", "on_G₀W₀'s_levels": "The same sum, on ωB97X-D3(BJ)'s orbitals in that basis, with their binding energies from PySCF's G₀W₀ (density-fitted, by analytic continuation), and with no level moved. Each estimates a band of the photoelectron spectrum, without spin–orbit coupling, though beyond about 20 eV a real band often breaks up into satellites. Levels that DFT puts deeper than 40 eV only keep DFT's energies, and are marked so. A level's make-up is Löwdin's, in the free atoms' orbitals. Each spin has levels of its own, which only roughly stand for the ion's multiplets.", "dipole_and_polarisability": "ωB97M-V without its VV10 term, in PySCF, with all electrons in x2c-TZVPPall and diffuse functions. The polarisability is the electronic part alone, from the dipole in small static fields."}, "checks_against_measurements": ["On 13 measured peak cross sections of main-group molecules (etchants, CO2 and halides of Si, Ga, Ge and Sn), BEB on Hartree–Fock's levels is off by a mean of 1.54 Å² (20.6%), and it misses the limits that were set beforehand (20% in values, 50% in their differences, and 85% of those with the right sign). Its mean signed error is -9.8%, and its largest is 3.71 Å². Its differences between related molecules are 38% off, and 10 of the 11 that are clearly not zero have the right sign. On those 13, BEB on G₀W₀'s levels is off by 22.7%, and misses the limits too. On 7 more (alcohols, oxides of nitrogen and C2H2), which are too few to judge, the two are off by 12.5% and 20.6%, or 16.1% and 19.5% with a rough value for SiMe4.", "The rates, and the cross sections away from the peak, aren't checked.", "On 240 measured photoelectron bands up to 20 eV, of 50 small closed-shell molecules with no metal (matched in order), G₀W₀ is off by a mean of 0.24 eV (1.6%) and at most 1.0 eV, which passes the limit of 3% that was set beforehand. On 58 measured first bands of closed shells, many with heavy atoms, G₀W₀ is off by a mean of 0.15 eV (1.3%) and at most 0.5 eV, which passes the limit of 3% that was set beforehand. Radicals' aren't checked.", "On 16 measured polarisabilities (of hydrides, halides, three metallocenes and OsO4), ωB97M-V is off by a mean of 0.31 Å³ (3.6%), which passes the limit of 6% that was set beforehand, as do its trends. It had no case like this one, so this counts as unchecked."], "vertical_ionisation_energy_eV": {"ωB97M-V": 8.73, "PBE0-D3(BJ)": 8.7, "r²SCAN-D4": 8.76, "B2GP-PLYP-D3(BJ)": 8.68, "CCSD(T)": 8.66}, "Hartree–Fock_orbitals_[binding_eV,kinetic_eV,electrons]": [[9.1, 20.2, 1, "moved to the ionisation energy"], [11.2, 18.6, 4], [11.6, 17.1, 3], [11.8, 17.0, 1], [11.8, 19.7, 1], [12.8, 19.9, 1], [14.1, 18.1, 1], [15.1, 17.9, 1], [27.1, 27.9, 2], [27.5, 31.2, 2], [29.5, 122.8, 6], [29.9, 106.5, 4], [99.0, 89.6, 6], [146.3, 59.7, 2]], "BEB_cross_section_Å²": {"10 eV": 0.154, "12 eV": 0.685, "15 eV": 2.82, "20 eV": 5.89, "30 eV": 9.2, "50 eV": 11.6, "70 eV": 11.8, "100 eV": 11.1, "200 eV": 8.59, "500 eV": 5.01, "1000 eV": 3.05}, "its_peak": {"eV": 64, "Å²": 11.8}, "BEB_rate_coefficient_for_Maxwellian_electrons_m³_per_s": {"kT = 2 eV": {"value": 4.5e-16, "with_the_methods'_highest_and_lowest_ionisation_energies": [4.5e-16, 4.6e-16]}, "kT = 3 eV": {"value": 3.5e-15, "with_the_methods'_highest_and_lowest_ionisation_energies": [3.5e-15, 3.5e-15]}, "kT = 5 eV": {"value": 2.1e-14, "with_the_methods'_highest_and_lowest_ionisation_energies": [2.1e-14, 2.1e-14]}, "kT = 10 eV": {"value": 9.7e-14, "with_the_methods'_highest_and_lowest_ionisation_energies": [9.7e-14, 9.7e-14]}}, "on_G₀W₀'s_levels": {"G₀W₀_levels_[binding_eV,kinetic_eV,electrons,make-up]": [[8.8, 21.9, 1, "43% Br 4p, 36% In 5s"], [10.7, 18.9, 4, "99% Br 4p"], [11.0, 17.3, 3, "91% Br 4p"], [11.2, 17.4, 1, "89% Br 4p"], [11.3, 20.3, 1, "87% Br 4p"], [12.0, 20.5, 1, "90% Br 4p"], [13.7, 18.8, 1, "56% Br 4p, 36% In 5s"], [14.3, 18.7, 1, "49% Br 4p, 44% In 5s"], [23.6, 54.5, 3, "58% Br 4s, 35% In 4d"], [24.0, 60.2, 1, "53% Br 4s, 40% In 4d"], [25.6, 78.8, 4, "64% In 4d, 32% Br 4s"], [25.8, 121.2, 6, "100% In 4d"], [86.5, 89.9, 6, "100% In 4p", "DFT's"], [129.6, 60.5, 2, "100% In 4s", "DFT's"]], "BEB_cross_section_Å²": {"10 eV": 0.134, "12 eV": 1.06, "15 eV": 3.46, "20 eV": 6.7, "30 eV": 10.3, "50 eV": 12.8, "70 eV": 12.9, "100 eV": 12.2, "200 eV": 9.4, "500 eV": 5.48, "1000 eV": 3.33}, "its_peak": {"eV": 62, "Å²": 13.0}, "BEB_rate_coefficient_for_Maxwellian_electrons_m³_per_s": {"kT = 2 eV": 5.6e-16, "kT = 3 eV": 4.2e-15, "kT = 5 eV": 2.4e-14, "kT = 10 eV": 1.1e-13}, "agreement": "Its first level, at 8.81 eV, is 1% above ωB97M-V's vertical ionisation energy without its spin–orbit shift. Its peak is 10% above that on Hartree–Fock's levels, and its rate at kT = 3 eV is 21% above theirs."}, "in_ωB97M-V": {"dipole_moment_D": 2.29, "mean_polarisability_Å³": 13.2}, "atoms_in_ωB97X-D3(BJ)_Å": "In 0.000 0.000 0.000; Br -2.311 -0.605 0.639; Br 1.271 -1.501 -1.499", "run_times": ["ωB97X-D3(BJ) relaxations of a neutral species, with its vibrations, and its single points in four functionals and with spin–orbit coupling, and its ions at that structure, its Hartree–Fock orbitals and its dipole in small fields, in PySCF (3 atoms): 437 s on 4 vCPUs (AMD EPYC).", "ωB97X-D3(BJ) single points of a neutral and its cation, with the neutral's Hartree–Fock orbitals and G0W0 levels, in PySCF (3 atoms): 81 s on 4 vCPUs (AMD EPYC)."]}